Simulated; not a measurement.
{"formula": "CsCeTe4", "space_group": "P4/nbm", "property": "magnetic ordering temperature, exchange couplings and magnons", "method": {"name": "r²SCAN linear response, with a classical Monte Carlo", "program": "The DFT code and UppASD 6.0.2", "known_error": "Our tests had too few crystals with such spins to give its error."}, "notes": ["These values belong to the calculated collinear order, which may well not be the real one, and another order would have others.", "The spins are turned slightly, with all the electrons free to relax, and the energy is mapped on E = −Σ J e·e over pairs of unit vectors, so a positive J favours parallel spins.", "The response is on a k-mesh of 64 points, with 132 empty bands and a smearing of 0.05 eV.", "The Curie–Weiss temperature is much rougher than an ordering temperature, and can have the wrong sign where couplings compete.", "With the same couplings, quantum spins S would have mean-field and Curie–Weiss temperatures (S + 1)/S times as large as these classical ones.", "The remaining notes are on the crystal's structure and ground state.", "r²SCAN leaves the 4f electron of trivalent Ce at the Fermi level, which can make an insulator a metal. A partly filled 4f shell has several states in r²SCAN, and a calculation can end in one that is up to 0.1 eV per atom above the lowest.", "Beside the open 4f shell of trivalent Ce, Eu or Yb, the gap in r²SCAN+rVV10 usually opens at the 4f levels, and was 4 to 8 times too narrow in our tests on five oxides.", "r²SCAN+rVV10 can choose the wrong magnetic order, or give one to a crystal that really has none."], "caution": "Some of these results are doubtful; see the notes after them.", "structure": {"origin_choice": 2, "cell": {"a": 6.982, "c": 9.48}, "sites": [["Cs", "2a", 0.25, 0.25, 0], ["Ce", "2b", 0.25, 0.25, 0.5], ["Te", "8m", 0.1085, 0.8915, 0.3003]], "relaxed_in": "r²SCAN+rVV10", "starting_structure": "a calculated one from the Open Quantum Materials Database"}, "values": {"curie_temperature_K": null}, "ground_state": {"method": "r²SCAN+rVV10", "program": "dft", "energy_above_hull_meV_per_atom": 3, "magnetic_order": "ferromagnetic", "kind_of_order_is_decided_in_this_method": false}, "notes_on_the_results": {"notes": ["Because of the f moments of Ce, none of the figures below is given as a value.", "In this calculation it is an insulator. Its spins are Ce 1.00 μB, with what they induce around them. Spin–orbit coupling is left out, and the functional describes the f moments of Ce badly, so what follows may be far from the truth.", "The chief couplings in meV, each with the first atom's number of such neighbours: Ce–Ce −0.12 (4 at 4.94 Å), −0.23 (4 at 6.98 Å), +0.03 (8 at 11.04 Å).", "All of one atom's couplings add up to: Ce −1.27 meV. The model fades them out between 7 and 14 Å, and each sum is of the faded ones, though the chief couplings are given whole.", "Cooled in UppASD, the model ends in a spiral or canted state, 1.1 meV per spin below this order. In that state the Ce–Ce pairs at 4.94 Å that are parallel in this order have a mean cosine of 0.00, and the Ce–Ce pairs at 6.98 Å that are parallel in this order have a mean cosine of −1.00.", "In a classical Monte Carlo (UppASD) the cooled state orders at 1.6 K, against 3.7 K in mean field. That state isn't the collinear order that was calculated. Couplings from small turns may not hold so far from the calculated order, so they suggest only that turning some spins would lower it. In one direction its order has next to no stiffness, since its layers or chains are hardly coupled or since couplings cancel, and a lone layer or chain of such spins never quite orders. So the Monte Carlo's figure is only an estimate: the temperature at which the order spreads across the finite sample that was simulated, or across one of its layers. Whether and where the real crystal orders would depend on its anisotropy and on quantum fluctuations, which are left out. The Curie–Weiss temperature is −4.9 K for these classical spins.", "In our tests this response put near neighbours' couplings up to about 4 meV too far in favour of the order that it started from. With couplings as weak as these, that can decide whether the order is stable, and raise its temperature and its magnons' energies and speeds.", "The remaining notes are on the crystal's structure and ground state.", "The magnetic order is undecided, since the states that were compared may fill their orbitals differently."]}, "run_times": {"this_property": ["r²SCAN single point (12 atoms, 36 k-points, spin-polarised, light settings): 43 s on 4 vCPUs (Intel Xeon).", "r²SCAN single point with exchange couplings (12 atoms, 64 k-points, spin-polarised): 2.1 min on 16 vCPUs (AMD EPYC).", "UppASD, classical Heisenberg Monte Carlo temperature scan with the model's ground state (2 spins and 50 couplings per cell, supercells of some thousands of spins): 46 s on 16 vCPUs (AMD EPYC).", "Together these used 48 vCPU-minutes."]}}